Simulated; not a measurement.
{"material": "RhAs on 6H-SiC(000-1)", "family": "contacts to silicon carbide", "design": {"semiconductor": "6H-SiC", "face": "(000-1)", "contact": "RhAs"}, "name": "RhAs on 6H-SiC(000-1)", "semiconductor": "6H-SiC", "semiconductor_face": "(000-1)", "contact": "RhAs", "contact_structure": "relaxed from COD 9017395", "contact_space_group": "Pnma", "spin": "none, so any magnetic order is left out", "terminating_element": null, "segregated_element": null, "method": "Periodic cells of alternating semiconductor and contact, each with two interfaces and its own orientation of the contact, which takes the strain. The learned potential PET-MAD chose each cell's endings and arrangement. Our DFT code then relaxed all but the semiconductor's middle in r²SCAN (PAW, 480 eV). A barrier joins r²SCAN's Fermi level to the bulk's HSE06 band edges through the electrostatic potential in that middle, with spin–orbit coupling in the valence edge. It is the named face's, and the interface energy is the mean of that face's and the opposite one's. The interface energy is against the bulk semiconductor and the strained contact, whose strain energy is the learned potential's, at the chemical potentials given, which are in the middle of any range that is left free, and against the pure element for any added atoms. That with no reservoir has each cell at the potentials that favour it least, of those that the two crystals allow. A relaxation has settled once its forces are under 0.12 eV/Å and the next step promises under 0.03 eV, or once they are under 0.35 eV/Å and two steps have gained under 0.03 eV.", "check_against_measurements": {"summary": "This method failed its comparison with measurements on such contacts. Against 8 published barriers of cleanly laid or reacted contacts on bare 6H-SiC, it was 0.39 eV off (root mean square), and 0.18 eV too high on average. Seven more, on oxygen-covered 3C-SiC, were 0.71 eV too low. Over all 15, the difference between two contacts was 0.51 eV off, which is worse than the 0.41 eV of predicting none, and had the right sign in only 12 of 23 pairs that differ by 0.2 eV or more. Most compounds, and interface energies, are unchecked. The calculated gaps are 0.11 to 0.14 eV under the measured ones in Hara's thesis (Kyoto University). So these values are this method's, and aren't known to be a real contact's.", "properties": {}}, "notes": ["on this polar face the barrier is rough, as the potential's slope in the semiconductor's middle is followed in a straight line to the face", "arsenic's chemical potential is against its layers as r²SCAN relaxed them, which lie much further apart than in grey arsenic", "every interface is clean and at 0 K; the search lets the outer 3 to 4 Å of each crystal mix, which for a reactive metal can take up most or all of the contact, as that may be only 11 Å thick", "the search is short and can miss the lowest arrangement, and the barriers have no image lowering or band bending", "the k-mesh is shifted to leave out the zone's centre, so states at a band's very edge aren't sampled; a negative barrier means that the Fermi level lies in the band, and its size is rough", "VASP supplied the band edges' small steps from the k-mesh to the true extrema, and the spin–orbit shift", "the search could add or remove outer atoms, so the element that meets the contact needn't be the one that usually ends this face"], "electron_barrier_eV": 1.04, "hole_barrier_eV": 1.87, "hse06_band_gap_eV": 2.91, "interface_energy_J_per_m2": 1.09, "interface_energy_with_no_reservoir_J_per_m2": 1.81, "values_are": "means over the cells", "cells_without_a_result": 0, "barrier_standard_error_eV": 0.19, "barrier_standard_error_is": "from the 0.27 eV by which such a contact's cells usually scatter", "chemical_potentials_against_the_elements_eV": {"Si": -0.36, "C": -0.36, "Rh": -0.52, "As": -0.52}, "cells": [{"contact_face": "(100)", "contact_strains_percent": [1.0, -1.6], "area_angstrom2": 65.6, "formula": "C63As30Rh37Si72", "electron_barrier_eV": 0.95, "hole_barrier_eV": 1.96, "interface_energy_J_per_m2": 1.27, "rough_electron_barrier_at_the_opposite_face_eV": 1.66, "k_mesh": [4, 4, 1], "largest_force_eV_per_angstrom": 0.113, "relaxation_settled": true, "thickest_mixed_layer_angstrom": 0.0, "contact_atoms": 67, "contact_atoms_over_3.6_angstrom_from_the_semiconductors": 47, "structure_from_the_learned_potential": {"lattice_angstrom": [[6.153, 0.0, 0.0], [0.0, 10.658, 0.0], [2.129, 0.604, 38.245]], "species": ["Rh", "Rh", "Rh", "Rh", "Rh", "Rh", "As", "As", "As", "As", "As", "As", "Rh", "Rh", "Rh", "Rh", "Rh", "Rh", "Si", "Si", "Si", "Si", "Si", "Si", "Si", "Si", "C", "C", "C", "C", "C", "C", "C", "Si", "Si", "Si", "Si", "Si", "Si", "Si", "C", "C", "C", "C", "C", "C", "C", "C", "Si", "Si", "Si", "Si", "Si", "Si", "Si", "Si", "Si", "C", "C", "C", "C", "C", "C", "C", "C", "Si", "Si", "Si", "Si", "Si", "Si", "Si", "Si", "C", "C", "C", "C", "C", "C", "C", "C", "Si", "Si", "Si", "Si", "Si", "Si", "Si", "Si", "C", "C", "C", "C", "C", "C", "C", "C", "Si", "Si", "Si", "Si", "Si", "Si", "Si", "Si", "C", "C", "C", "C", "C", "C", "C", "C", "Si", "Si", "Si", "Si", "Si", "Si", "Si", "Si", "C", "C", "C", "C", "C", "C", "C", "C", "Si", "Si", "Si", "Si", "Si", "Si", "Si", "Si", "C", "C", "C", "C", "C", "C", "C", "C", "Si", "Si", "Si", "Si", "Si", "Si", "Si", "Si", "Rh", "Rh", "Rh", "Rh", "Rh", "Rh", "Rh", "As", "As", "As", "As", "As", "As", "Rh", "Rh", "Rh", "Rh", "Rh", "Rh", "As", "As", "As", "As", "As", "As", "Rh", "Rh", "Rh", "Rh", "Rh", "Rh", "As", "As", "As", "As", "As", "As", "Rh", "Rh", "Rh", "Rh", "Rh", "Rh", "As", "As", "As", "As", "As", "As"], "cartesian_positions_angstrom": [[2.426, 6.859, -15.364], [-0.075, 1.537, -15.349], [-0.095, 5.097, -15.24], [2.366, 10.43, -15.244], [-0.036, 8.645, -15.218], [2.322, 3.379, -15.024], [3.589, 1.562, -14.077], [3.854, 8.696, -14.128], [3.756, 5.1, -13.987], [0.887, 6.992, -13.372], [0.767, 10.541, -13.296], [0.692, 3.419, -13.186], [3.162, 6.989, -12.675], [5.44, 1.616, -12.623], [5.629, 5.382, -12.395], [3.041, 10.327, -12.433], [5.55, 8.715, -12.376], [3.051, 3.587, -11.987], [3.037, 1.484, -10.778], [1.174, 4.556, -10.732], [4.323, 4.278, -10.106], [6.019, 6.937, -10.435], [4.463, 9.791, -10.439], [1.592, 9.775, -10.43], [6.071, 1.752, -10.379], [3.022, 7.058, -10.354], [-0.035, 8.848, -9.974], [1.493, 0.892, -9.796], [1.466, 6.171, -9.767], [-0.076, 3.519, -9.748], [4.533, 0.885, -9.729], [3.031, 8.831, -9.692], [4.505, 6.151, -9.657], [1.548, 0.902, -7.912], [6.135, 8.877, -7.948], [1.509, 6.189, -7.878], [0.031, 3.55, -7.876], [4.586, 0.892, -7.871], [3.053, 8.873, -7.841], [4.592, 6.218, -7.812], [-0.003, 10.653, -7.298], [1.502, 7.98, -7.271], [4.616, 8.008, -7.25], [1.597, 2.684, -7.296], [4.659, 2.654, -7.216], [3.057, -0.002, -7.241], [-0.014, 5.318, -7.227], [3.054, 5.348, -7.201], [3.181, 3.603, -7.897], [6.152, 5.324, -5.342], [1.523, 7.991, -5.362], [0.001, -0.002, -5.377], [1.561, 2.67, -5.373], [3.068, 5.331, -5.33], [4.619, 8.003, -5.35], [3.07, 10.66, -5.354], [4.628, 2.662, -5.341], [4.614, 6.222, -4.716], [6.153, 8.888, -4.72], [4.616, 0.88, -4.722], [6.169, 3.548, -4.719], [1.53, 6.221, -4.71], [3.068, 8.879, -4.727], [1.534, 0.893, -4.731], [3.087, 3.552, -4.712], [4.615, 6.217, -2.831], [6.153, 8.882, -2.831], [4.615, 0.888, -2.831], [6.153, 3.553, -2.831], [1.538, 6.217, -2.831], [3.077, 8.882, -2.831], [1.538, 0.888, -2.831], [3.077, 3.553, -2.831], [3.077, 7.105, -2.204], [4.615, 9.77, -2.204], [3.077, 1.776, -2.204], [4.615, 4.441, -2.204], [6.153, 7.105, -2.204], [1.538, 9.77, -2.204], [6.153, 1.776, -2.204], [1.538, 4.441, -2.204], [3.077, 7.105, -0.317], [4.615, 9.77, -0.317], [3.077, 1.776, -0.317], [4.615, 4.441, -0.317], [6.153, 7.105, -0.317], [1.538, 9.77, -0.317], [6.153, 1.776, -0.317], [1.538, 4.441, -0.317], [6.153, 5.329, 0.307], [1.538, 7.993, 0.307], [0.0, 0.0, 0.307], [1.538, 2.664, 0.307], [3.077, 5.329, 0.307], [4.615, 7.993, 0.307], [3.077, 10.658, 0.307], [4.615, 2.664, 0.307], [6.153, 5.329, 2.2], [1.538, 7.993, 2.2], [0.0, 0.0, 2.2], [1.538, 2.664, 2.2], [3.077, 5.329, 2.2], [4.615, 7.993, 2.2], [3.077, 10.658, 2.2], [4.615, 2.664, 2.2], [3.077, 7.105, 2.831], [4.615, 9.77, 2.831], [3.077, 1.776, 2.831], [4.615, 4.441, 2.831], [6.153, 7.105, 2.831], [1.538, 9.77, 2.831], [6.153, 1.776, 2.831], [1.538, 4.441, 2.831], [3.067, 7.102, 4.702], [4.617, 9.772, 4.71], [3.084, 1.77, 4.728], [4.613, 4.43, 4.711], [6.148, 7.112, 4.715], [1.535, 9.778, 4.71], [6.164, 1.77, 4.723], [1.539, 4.434, 4.724], [4.604, 6.209, 5.318], [6.154, 8.897, 5.353], [4.631, 0.883, 5.361], [6.149, 3.546, 5.354], [1.529, 6.216, 5.354], [3.069, 8.883, 5.309], [1.548, 0.884, 5.376], [3.082, 3.545, 5.367], [3.076, 8.883, 7.173], [4.59, 6.214, 7.184], [1.516, 6.218, 7.239], [6.137, 3.532, 7.241], [4.644, 0.88, 7.254], [-0.004, 8.907, 7.246], [3.081, 3.53, 7.264], [1.564, 0.888, 7.282], [4.602, 7.976, 7.759], [1.537, 8.012, 7.837], [3.062, 5.32, 7.847], [6.108, 5.326, 7.837], [3.115, 10.641, 7.859], [1.546, 2.675, 7.877], [4.606, 2.633, 7.918], [0.028, 0.02, 7.968], [4.481, 8.165, 9.609], [3.442, 10.268, 9.678], [1.528, 8.111, 9.7], [5.972, 5.37, 9.686], [3.056, 5.338, 9.708], [1.188, 2.692, 9.732], [4.874, 2.495, 9.825], [0.195, 0.351, 9.902], [6.039, 7.248, 11.007], [3.028, 7.132, 11.096], [1.399, 4.64, 11.118], [4.496, 4.325, 11.212], [1.788, 9.901, 11.225], [4.502, 0.692, 11.412], [2.09, 2.115, 11.816], [5.812, 9.273, 12.731], [6.0, 2.207, 12.762], [5.925, 5.74, 12.942], [2.817, 3.92, 13.294], [2.82, 0.366, 13.326], [2.81, 7.484, 13.486], [5.164, 3.92, 14.376], [1.432, 9.301, 14.413], [5.155, 0.364, 14.398], [5.184, 7.547, 14.522], [1.5, 5.665, 14.585], [1.465, 2.135, 14.604], [3.83, 5.72, 15.635], [3.814, 9.274, 15.636], [3.801, 2.149, 15.605], [0.725, 3.912, 16.231], [0.777, 7.498, 16.224], [0.713, 0.372, 16.204], [2.114, 5.702, 17.394], [2.093, 9.283, 17.339], [2.108, 2.15, 17.366], [4.561, 3.931, 17.335], [4.535, 7.491, 17.363], [4.536, 0.389, 17.33], [5.888, 5.7, 18.465], [5.882, 9.263, 18.469], [5.867, 2.156, 18.465], [2.818, 3.924, 19.067], [2.802, 7.474, 19.077], [2.808, 0.39, 19.078], [1.451, 5.687, 20.194], [1.462, 9.259, 20.195], [1.438, 2.172, 20.137], [5.158, 3.935, 20.258], [5.176, 7.472, 20.147], [5.174, 0.379, 20.187], [3.808, 5.688, 21.343], [3.823, 9.253, 21.301], [3.843, 2.164, 21.342], [0.726, 3.925, 21.971], [0.738, 7.471, 21.924], [0.745, 0.391, 21.917]]}, "structure_relaxed_in_r2scan": {"lattice_angstrom": [[6.153, 0.0, 0.0], [0.0, 10.658, 0.0], [2.123, 0.576, 38.258]], "species": ["Rh", "Rh", "Rh", "Rh", "Rh", "Rh", "As", "As", "As", "As", "As", "As", "Rh", "Rh", "Rh", "Rh", "Rh", "Rh", "Si", "Si", "Si", "Si", "Si", "Si", "Si", "Si", "C", "C", "C", "C", "C", "C", "C", "Si", "Si", "Si", "Si", "Si", "Si", "Si", "C", "C", "C", "C", "C", "C", "C", "C", "Si", "Si", "Si", "Si", "Si", "Si", "Si", "Si", "Si", "C", "C", "C", "C", "C", "C", "C", "C", "Si", "Si", "Si", "Si", "Si", "Si", "Si", "Si", "C", "C", "C", "C", "C", "C", "C", "C", "Si", "Si", "Si", "Si", "Si", "Si", "Si", "Si", "C", "C", "C", "C", "C", "C", "C", "C", "Si", "Si", "Si", "Si", "Si", "Si", "Si", "Si", "C", "C", "C", "C", "C", "C", "C", "C", "Si", "Si", "Si", "Si", "Si", "Si", "Si", "Si", "C", "C", "C", "C", "C", "C", "C", "C", "Si", "Si", "Si", "Si", "Si", "Si", "Si", "Si", "C", "C", "C", "C", "C", "C", "C", "C", "Si", "Si", "Si", "Si", "Si", "Si", "Si", "Si", "Rh", "Rh", "Rh", "Rh", "Rh", "Rh", "Rh", "As", "As", "As", "As", "As", "As", "Rh", "Rh", "Rh", "Rh", "Rh", "Rh", "As", "As", "As", "As", "As", "As", "Rh", "Rh", "Rh", "Rh", "Rh", "Rh", "As", "As", "As", "As", "As", "As", "Rh", "Rh", "Rh", "Rh", "Rh", "Rh", "As", "As", "As", "As", "As", "As"], "cartesian_positions_angstrom": [[2.424, 6.91, -15.379], [-0.061, 1.522, -15.394], [-0.103, 5.083, -15.286], [2.408, 10.446, -15.275], [-0.02, 8.638, -15.283], [2.325, 3.406, -15.067], [3.539, 1.598, -13.933], [3.865, 8.715, -14.149], [3.733, 5.123, -13.945], [0.927, 7.079, -13.354], [0.783, 10.549, -13.336], [0.678, 3.459, -13.214], [3.185, 7.027, -12.669], [5.498, 1.614, -12.657], [5.668, 5.461, -12.449], [3.034, 10.308, -12.437], [5.555, 8.768, -12.45], [3.049, 3.53, -11.982], [3.032, 1.455, -10.774], [1.16, 4.558, -10.755], [4.272, 4.247, -10.077], [5.997, 6.908, -10.426], [4.473, 9.764, -10.447], [1.597, 9.772, -10.43], [6.06, 1.746, -10.383], [3.01, 7.049, -10.341], [-0.034, 8.823, -9.963], [1.479, 0.887, -9.793], [1.456, 6.157, -9.758], [-0.1, 3.514, -9.765], [4.535, 0.864, -9.732], [3.032, 8.818, -9.693], [4.482, 6.121, -9.645], [1.539, 0.9, -7.912], [6.136, 8.868, -7.941], [1.507, 6.179, -7.871], [0.027, 3.54, -7.884], [4.584, 0.882, -7.869], [3.049, 8.867, -7.84], [4.585, 6.21, -7.803], [-0.006, 10.646, -7.292], [1.503, 7.971, -7.264], [4.613, 8.001, -7.247], [1.595, 2.681, -7.3], [4.659, 2.643, -7.214], [3.052, -0.008, -7.239], [-0.019, 5.307, -7.222], [3.052, 5.34, -7.188], [3.183, 3.599, -7.89], [6.15, 5.318, -5.341], [1.521, 7.986, -5.359], [-0.002, -0.008, -5.375], [1.56, 2.669, -5.375], [3.066, 5.328, -5.324], [4.617, 7.998, -5.35], [3.066, 10.657, -5.354], [4.629, 2.656, -5.341], [4.614, 6.219, -4.712], [6.151, 8.884, -4.717], [4.614, 0.878, -4.719], [6.168, 3.545, -4.715], [1.528, 6.218, -4.706], [3.068, 8.877, -4.725], [1.532, 0.892, -4.73], [3.087, 3.549, -4.709], [4.615, 6.217, -2.831], [6.153, 8.882, -2.831], [4.615, 0.888, -2.831], [6.153, 3.553, -2.831], [1.538, 6.217, -2.831], [3.077, 8.882, -2.831], [1.538, 0.888, -2.831], [3.077, 3.553, -2.831], [3.077, 7.105, -2.204], [4.615, 9.77, -2.204], [3.077, 1.776, -2.204], [4.615, 4.441, -2.204], [6.153, 7.105, -2.204], [1.538, 9.77, -2.204], [6.153, 1.776, -2.204], [1.538, 4.441, -2.204], [3.077, 7.105, -0.317], [4.615, 9.77, -0.317], [3.077, 1.776, -0.317], [4.615, 4.441, -0.317], [6.153, 7.105, -0.317], [1.538, 9.77, -0.317], [6.153, 1.776, -0.317], [1.538, 4.441, -0.317], [6.153, 5.329, 0.307], [1.538, 7.993, 0.307], [0.0, 0.0, 0.307], [1.538, 2.664, 0.307], [3.077, 5.329, 0.307], [4.615, 7.993, 0.307], [3.077, 10.658, 0.307], [4.615, 2.664, 0.307], [6.153, 5.329, 2.2], [1.538, 7.993, 2.2], [0.0, 0.0, 2.2], [1.538, 2.664, 2.2], [3.077, 5.329, 2.2], [4.615, 7.993, 2.2], [3.077, 10.658, 2.2], [4.615, 2.664, 2.2], [3.077, 7.105, 2.831], [4.615, 9.77, 2.831], [3.077, 1.776, 2.831], [4.615, 4.441, 2.831], [6.153, 7.105, 2.831], [1.538, 9.77, 2.831], [6.153, 1.776, 2.831], [1.538, 4.441, 2.831], [3.068, 7.105, 4.708], [4.614, 9.774, 4.71], [3.084, 1.778, 4.728], [4.612, 4.435, 4.711], [6.147, 7.114, 4.718], [1.534, 9.78, 4.71], [6.164, 1.772, 4.72], [1.541, 4.441, 4.726], [4.606, 6.209, 5.319], [6.152, 8.9, 5.348], [4.63, 0.886, 5.35], [6.152, 3.547, 5.346], [1.528, 6.222, 5.361], [3.065, 8.884, 5.314], [1.549, 0.889, 5.374], [3.081, 3.552, 5.367], [3.068, 8.883, 7.18], [4.599, 6.217, 7.186], [1.51, 6.232, 7.253], [6.144, 3.533, 7.226], [4.644, 0.887, 7.238], [-0.008, 8.912, 7.239], [3.082, 3.543, 7.268], [1.571, 0.892, 7.282], [4.598, 7.979, 7.754], [1.522, 8.024, 7.862], [3.066, 5.336, 7.851], [6.11, 5.312, 7.844], [3.125, 10.643, 7.855], [1.551, 2.679, 7.887], [4.609, 2.639, 7.895], [0.026, 0.031, 7.947], [4.489, 8.14, 9.603], [3.469, 10.276, 9.673], [1.439, 8.162, 9.743], [5.99, 5.272, 9.702], [3.078, 5.411, 9.704], [1.21, 2.73, 9.752], [4.877, 2.507, 9.788], [0.161, 0.308, 9.891], [5.987, 7.148, 11.007], [2.99, 7.185, 11.098], [1.488, 4.658, 11.139], [4.428, 4.3, 11.202], [1.817, 9.993, 11.203], [4.488, 0.757, 11.378], [2.083, 2.125, 11.82], [5.856, 9.236, 12.723], [6.017, 2.183, 12.794], [5.907, 5.702, 12.961], [2.798, 3.91, 13.303], [2.824, 0.346, 13.32], [2.793, 7.475, 13.506], [5.212, 3.881, 14.447], [1.406, 9.3, 14.464], [5.176, 0.347, 14.407], [5.188, 7.51, 14.557], [1.462, 5.648, 14.605], [1.469, 2.102, 14.624], [3.835, 5.708, 15.631], [3.815, 9.265, 15.628], [3.819, 2.136, 15.607], [0.75, 3.888, 16.274], [0.784, 7.499, 16.261], [0.727, 0.356, 16.24], [2.135, 5.692, 17.386], [2.142, 9.274, 17.368], [2.142, 2.14, 17.368], [4.536, 3.919, 17.342], [4.542, 7.472, 17.391], [4.524, 0.383, 17.335], [5.877, 5.681, 18.49], [5.879, 9.264, 18.478], [5.858, 2.155, 18.482], [2.83, 3.914, 19.093], [2.807, 7.464, 19.086], [2.819, 0.388, 19.092], [1.454, 5.691, 20.167], [1.452, 9.25, 20.186], [1.436, 2.164, 20.123], [5.187, 3.926, 20.274], [5.167, 7.462, 20.164], [5.184, 0.364, 20.196], [3.822, 5.674, 21.386], [3.835, 9.248, 21.304], [3.875, 2.16, 21.389], [0.714, 3.89, 22.022], [0.732, 7.444, 21.945], [0.738, 0.373, 21.94]]}}, {"contact_face": "(010)", "contact_strains_percent": [1.0, -6.1], "area_angstrom2": 32.8, "formula": "C32As12Rh14Si36", "electron_barrier_eV": 1.14, "hole_barrier_eV": 1.77, "interface_energy_J_per_m2": 0.9, "rough_electron_barrier_at_the_opposite_face_eV": 1.23, "k_mesh": [6, 4, 1], "largest_force_eV_per_angstrom": 0.155, "relaxation_settled": true, "thickest_mixed_layer_angstrom": 0.0, "contact_atoms": 26, "contact_atoms_over_3.6_angstrom_from_the_semiconductors": 16, "structure_from_the_learned_potential": {"lattice_angstrom": [[4.615, 2.664, 0.0], [-3.077, 5.329, 0.0], [1.326, 0.215, 34.682]], "species": ["As", "As", "Rh", "Rh", "Rh", "Rh", "As", "As", "Si", "Si", "Si", "Si", "C", "C", "C", "C", "Si", "Si", "Si", "Si", "C", "C", "C", "C", "Si", "Si", "Si", "Si", "C", "C", "C", "C", "Si", "Si", "Si", "Si", "C", "C", "C", "C", "Si", "Si", "Si", "Si", "C", "C", "C", "C", "Si", "Si", "Si", "Si", "C", "C", "C", "C", "Si", "Si", "Si", "Si", "C", "C", "C", "C", "Si", "Si", "Si", "Si", "C", "C", "C", "C", "Si", "Si", "Si", "Si", "Rh", "Rh", "Rh", "As", "As", "Rh", "As", "As", "Rh", "Rh", "Rh", "As", "As", "Rh", "As", "As", "Rh", "Rh"], "cartesian_positions_angstrom": [[2.275, 5.186, -14.532], [1.005, 2.048, -14.527], [-2.626, 5.009, -14.422], [-0.055, 5.88, -14.463], [-0.652, 1.936, -12.79], [1.349, 3.805, -12.797], [3.249, 2.288, -12.645], [-1.009, 4.337, -12.643], [-0.049, 1.814, -10.473], [1.546, 4.382, -10.476], [0.022, 7.115, -10.33], [-1.52, 4.458, -10.33], [1.555, 6.188, -9.808], [1.519, 0.92, -9.809], [-0.003, 3.561, -9.73], [3.08, 3.548, -9.73], [1.545, 6.206, -7.881], [1.531, 0.903, -7.881], [0.002, 3.555, -7.86], [3.078, 3.555, -7.859], [-3.07, 5.323, -7.262], [-0.004, 5.339, -7.261], [1.537, 2.666, -7.241], [3.077, 5.329, -7.242], [-1.538, 2.666, -5.347], [-0.0, 5.335, -5.354], [0.003, -0.002, -5.355], [1.539, 2.664, -5.346], [1.538, 6.218, -4.721], [1.538, 0.888, -4.722], [3.08, 3.552, -4.722], [0.0, 3.557, -4.723], [1.538, 6.217, -2.831], [1.538, 0.888, -2.831], [3.077, 3.553, -2.831], [0.0, 3.553, -2.831], [0.0, 7.105, -2.204], [0.0, 1.776, -2.204], [1.538, 4.441, -2.204], [-1.538, 4.441, -2.204], [0.0, 7.105, -0.317], [0.0, 1.776, -0.317], [1.538, 4.441, -0.317], [-1.538, 4.441, -0.317], [-1.538, 2.664, 0.307], [0.0, 5.329, 0.307], [0.0, 0.0, 0.307], [1.538, 2.664, 0.307], [-1.538, 2.664, 2.2], [0.0, 5.329, 2.2], [0.0, 0.0, 2.2], [1.538, 2.664, 2.2], [0.0, 7.105, 2.831], [0.0, 1.776, 2.831], [1.538, 4.441, 2.831], [-1.538, 4.441, 2.831], [0.001, 7.113, 4.716], [-0.003, 1.772, 4.715], [1.536, 4.439, 4.724], [-1.535, 4.43, 4.716], [1.534, 6.218, 5.348], [1.541, 0.883, 5.317], [3.074, 3.562, 5.37], [0.004, 3.539, 5.363], [-1.53, 6.197, 7.181], [1.523, 6.227, 7.236], [0.008, 3.531, 7.261], [3.079, 3.571, 7.278], [0.01, 0.016, 7.839], [-0.006, 5.31, 7.837], [1.567, 2.621, 7.863], [-1.564, 2.701, 7.901], [-0.336, 5.249, 9.698], [-2.798, 5.4, 9.715], [1.725, 2.353, 9.732], [-1.658, 3.009, 9.79], [3.235, 3.723, 11.039], [0.3, 3.443, 11.154], [1.006, 6.367, 11.179], [2.016, 2.302, 12.671], [2.877, 5.552, 12.65], [-1.354, 5.228, 12.878], [1.58, 7.807, 14.617], [0.24, 4.646, 14.582], [0.616, 2.126, 14.772], [2.608, 3.959, 14.496], [1.309, 6.057, 16.321], [2.308, 2.313, 16.475], [-1.006, 2.7, 16.474], [-1.307, 5.275, 16.543], [1.571, 7.69, 18.321], [0.256, 4.692, 18.344], [0.579, 2.044, 18.386], [2.538, 3.987, 18.335]]}, "structure_relaxed_in_r2scan": {"lattice_angstrom": [[4.615, 2.664, 0.0], [-3.077, 5.329, 0.0], [1.335, 0.187, 34.755]], "species": ["As", "As", "Rh", "Rh", "Rh", "Rh", "As", "As", "Si", "Si", "Si", "Si", "C", "C", "C", "C", "Si", "Si", "Si", "Si", "C", "C", "C", "C", "Si", "Si", "Si", "Si", "C", "C", "C", "C", "Si", "Si", "Si", "Si", "C", "C", "C", "C", "Si", "Si", "Si", "Si", "C", "C", "C", "C", "Si", "Si", "Si", "Si", "C", "C", "C", "C", "Si", "Si", "Si", "Si", "C", "C", "C", "C", "Si", "Si", "Si", "Si", "C", "C", "C", "C", "Si", "Si", "Si", "Si", "Rh", "Rh", "Rh", "As", "As", "Rh", "As", "As", "Rh", "Rh", "Rh", "As", "As", "Rh", "As", "As", "Rh", "Rh"], "cartesian_positions_angstrom": [[2.339, 5.218, -14.53], [1.056, 2.063, -14.522], [-2.585, 5.036, -14.481], [-0.005, 5.898, -14.439], [-0.645, 1.926, -12.8], [1.344, 3.816, -12.801], [3.254, 2.304, -12.639], [-0.993, 4.338, -12.641], [-0.046, 1.802, -10.48], [1.539, 4.385, -10.478], [0.019, 7.118, -10.326], [-1.518, 4.452, -10.324], [1.554, 6.191, -9.805], [1.524, 0.914, -9.802], [-0.004, 3.553, -9.731], [3.075, 3.549, -9.729], [1.545, 6.203, -7.884], [1.529, 0.901, -7.882], [-0.0, 3.55, -7.865], [3.074, 3.554, -7.864], [-3.072, 5.323, -7.256], [-0.003, 5.336, -7.256], [1.536, 2.666, -7.236], [3.077, 5.327, -7.236], [-1.54, 2.664, -5.348], [-0.0, 5.333, -5.356], [0.003, -0.002, -5.357], [1.537, 2.664, -5.348], [1.537, 6.217, -4.718], [1.538, 0.887, -4.718], [3.078, 3.55, -4.719], [-0.001, 3.555, -4.719], [1.538, 6.217, -2.831], [1.538, 0.888, -2.831], [3.077, 3.553, -2.831], [0.0, 3.553, -2.831], [0.0, 7.105, -2.204], [0.0, 1.776, -2.204], [1.538, 4.441, -2.204], [-1.538, 4.441, -2.204], [0.0, 7.105, -0.317], [0.0, 1.776, -0.317], [1.538, 4.441, -0.317], [-1.538, 4.441, -0.317], [-1.538, 2.664, 0.307], [0.0, 5.329, 0.307], [0.0, 0.0, 0.307], [1.538, 2.664, 0.307], [-1.538, 2.664, 2.2], [0.0, 5.329, 2.2], [0.0, 0.0, 2.2], [1.538, 2.664, 2.2], [0.0, 7.105, 2.831], [0.0, 1.776, 2.831], [1.538, 4.441, 2.831], [-1.538, 4.441, 2.831], [-0.002, 7.115, 4.718], [-0.008, 1.777, 4.716], [1.534, 4.443, 4.726], [-1.541, 4.435, 4.716], [1.53, 6.221, 5.349], [1.536, 0.888, 5.315], [3.072, 3.565, 5.367], [-0.002, 3.546, 5.356], [-1.538, 6.205, 7.178], [1.517, 6.232, 7.24], [-0.005, 3.547, 7.252], [3.074, 3.574, 7.276], [0.007, 0.02, 7.844], [-0.016, 5.324, 7.841], [1.549, 2.635, 7.851], [-1.568, 2.704, 7.896], [-0.336, 5.259, 9.712], [-2.819, 5.389, 9.727], [1.687, 2.391, 9.709], [-1.628, 2.98, 9.786], [3.216, 3.666, 11.032], [0.278, 3.435, 11.168], [1.09, 6.291, 11.178], [1.992, 2.335, 12.714], [2.954, 5.543, 12.707], [-1.203, 5.235, 12.926], [1.635, 7.765, 14.627], [0.318, 4.628, 14.646], [0.671, 2.093, 14.825], [2.658, 3.976, 14.61], [1.37, 6.087, 16.497], [2.393, 2.309, 16.52], [-0.949, 2.699, 16.509], [-1.223, 5.236, 16.559], [1.64, 7.71, 18.391], [0.345, 4.682, 18.397], [0.658, 2.091, 18.346], [2.66, 3.964, 18.45]]}}], "notes_on_the_results": {"notes": ["the search could add or remove atoms at the chemical potentials given, as if from a reservoir, and the interface energy includes what that gained; had the two crystals been their only source, with pure elements left over, the same cells would give 1.81 J/m², or less if those elements reacted in turn"]}, "run_times": ["structure search with the learned potential PET-MAD, 2 runs (94 to 202 atoms): 573 to 807 s each on 16 vCPUs (AMD EPYC, Intel Xeon).", "r²SCAN relaxation in our DFT code, 2 runs (94 to 202 atoms): 150 to 279 s each on 16 vCPUs (Intel Xeon).", "r²SCAN single point in our DFT code (202 atoms): 1,079 s on 16 vCPUs (AMD EPYC).", "r²SCAN single point in our DFT code (94 atoms): 79 s on 16 vCPUs (Intel Xeon)."]}